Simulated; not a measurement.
{"series": "Reduction of W(V) with 1 × L, at a net charge of 0, to W(IV), with no proton", "what_changes": "the ligand L", "about": "These values are gathered from the members' own records, and the series may have further members that aren't given here. A pair of members is compared in the methods that have both. The methods disagree on it if two put it in opposite orders, each by more than any stated margin, and it's otherwise too close to tell if one is within that margin. Signs are counted likewise. A percentage is null where the mean size is within the margin. Agreement between methods doesn't show that they're right.", "quantities": [{"quantity": "standard potential against the hydrogen electrode, in V, with 12 outer waters", "methods_and_checks": ["Single points in def2-TZVPD and SMD water, with any CCSD(T) in a local approximation (DLPNO) and near its basis limit, on B3LYP-D4's structures and vibrations of the lowest forms that a learned potential proposed, at 25 °C. Any CCSD(T) has ωB97M-V's outer waters. All methods share their arrangements, which scatter by about 6 kJ/mol a solute, so small differences between members may be chance. Against 76 potentials that were measured, or follow from measured constants, ωB97M-V's values with 12 outer waters were 0.20 V off on average (34% of their mean size), with a mean error of +0.12. The other methods' average misses were: PBE0-D3(BJ) 0.19, r²SCAN-D4 0.31, CCSD(T) 0.08 (on 12). Between like-charged cases that differ only in the ion or the ligand, the 104 changes were off by 35% of their measured mean size, and 96% of the 83 of 0.2 V or more had the right sign. Within one oxidation state, the 46 changes were off by 14% of their measured mean size, and 100% of the 35 of 0.2 V or more had the right sign. The check of ωB97M-V, whose marks were 0.3 V, 50% and 85%, was passed."], "members": [{"member": "chloride", "note": "[WOCl(OH)₂(H₂O)₂] + e⁻ ⇌ [WCl(OH)₄(H₂O)]⁻.", "ωB97M-V": -0.91, "PBE0-D3(BJ)": -0.91, "r²SCAN-D4": -1.1}, {"member": "fluoride", "note": "[WOF(OH)₂(H₂O)₂] + e⁻ ⇌ [WF(OH)₄(H₂O)]⁻.", "ωB97M-V": -1.2, "PBE0-D3(BJ)": -1.23, "r²SCAN-D4": -1.41}], "agreement": {"margin": 0.05, "all methods": {"on_each_member's_sign": {"agree": 2, "disagree": 0}, "on_each_pair's_order": {"agree": 1, "disagree": 0}}, "PBE0-D3(BJ) against ωB97M-V": {"on_each_member's_sign": {"agree": 2, "disagree": 0}, "on_each_pair's_order": {"agree": 1, "disagree": 0}, "mean_difference": -0.015, "mean_absolute_difference_as_percent_of_the_mean_size": 1.4, "mean_absolute_difference_in_changes_between_members_as_percent_of_their_mean_size": 10.3}, "r²SCAN-D4 against ωB97M-V": {"on_each_member's_sign": {"agree": 2, "disagree": 0}, "on_each_pair's_order": {"agree": 1, "disagree": 0}, "mean_difference": -0.2, "mean_absolute_difference_as_percent_of_the_mean_size": 19.0, "mean_absolute_difference_in_changes_between_members_as_percent_of_their_mean_size": 6.9}}}, {"quantity": "standard potential against the hydrogen electrode, in V, with no outer waters", "methods_and_checks": ["Single points in def2-TZVPD and SMD water, with any CCSD(T) in a local approximation (DLPNO) and near its basis limit, on B3LYP-D4's structures and vibrations of the lowest forms that a learned potential proposed, at 25 °C. Each species' form was chosen by ωB97M-V, allowing for outer waters, and so needn't be its lowest without them, or in another method. Against 76 potentials that were measured, or follow from measured constants, ωB97M-V's values with no outer waters were 0.47 V off on average (83% of their mean size), with a mean error of +0.43. The other methods' average misses were: PBE0-D3(BJ) 0.36, r²SCAN-D4 0.27, LC-ωPBE-D3(BJ) 0.44, CCSD(T) 0.29 (on 12). Between like-charged cases that differ only in the ion or the ligand, the 104 changes were off by 29% of their measured mean size, and 99% of the 83 of 0.2 V or more had the right sign. Within one oxidation state, the 46 changes were off by 18% of their measured mean size, and 100% of the 35 of 0.2 V or more had the right sign. The check of ωB97M-V, whose marks were 0.3 V, 50% and 85%, was missed."], "members": [{"member": "chloride", "note": "[WOCl(OH)₂(H₂O)₂] + e⁻ ⇌ [WCl(OH)₄(H₂O)]⁻.", "ωB97M-V": -0.89, "PBE0-D3(BJ)": -1.12, "r²SCAN-D4": -1.27, "LC-ωPBE-D3(BJ)": -1.0}, {"member": "fluoride", "note": "[WOF(OH)₂(H₂O)₂] + e⁻ ⇌ [WF(OH)₄(H₂O)]⁻.", "ωB97M-V": -1.15, "PBE0-D3(BJ)": -1.38, "r²SCAN-D4": -1.54, "LC-ωPBE-D3(BJ)": -1.26}], "agreement": {"margin": 0.05, "all methods": {"on_each_member's_sign": {"agree": 2, "disagree": 0}, "on_each_pair's_order": {"agree": 1, "disagree": 0}}, "PBE0-D3(BJ) against ωB97M-V": {"on_each_member's_sign": {"agree": 2, "disagree": 0}, "on_each_pair's_order": {"agree": 1, "disagree": 0}, "mean_difference": -0.23, "mean_absolute_difference_as_percent_of_the_mean_size": 22.5, "mean_absolute_difference_in_changes_between_members_as_percent_of_their_mean_size": 0.0}, "r²SCAN-D4 against ωB97M-V": {"on_each_member's_sign": {"agree": 2, "disagree": 0}, "on_each_pair's_order": {"agree": 1, "disagree": 0}, "mean_difference": -0.385, "mean_absolute_difference_as_percent_of_the_mean_size": 37.7, "mean_absolute_difference_in_changes_between_members_as_percent_of_their_mean_size": 3.8}, "LC-ωPBE-D3(BJ) against ωB97M-V": {"on_each_member's_sign": {"agree": 2, "disagree": 0}, "on_each_pair's_order": {"agree": 1, "disagree": 0}, "mean_difference": -0.11, "mean_absolute_difference_as_percent_of_the_mean_size": 10.8, "mean_absolute_difference_in_changes_between_members_as_percent_of_their_mean_size": 0.0}}}]}